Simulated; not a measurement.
{"formula": "Cs2BaSnO4", "space_group": "I-4", "property": "electric field gradients and quadrupole couplings", "method": {"name": "r²SCAN+rVV10", "program": "dft", "known_error": "In our tests on 74 crystals, 83 quadrupole couplings of various elements lay typically 10% from the measured ones, and within 25% four times in five, though small ones can be far off."}, "notes": ["The gradients are for atoms at rest. Vzz is the tensor's principal value of largest size. A coupling is the size of eQVzz/h, for the isotope's tabulated quadrupole moment Q (Stone, IAEA, INDC(NDS)-0833, 2021). A site's number counts its element's sites in the structure's order.", "Spin–orbit coupling is left out, which can move the gradients at and beside Sn. In our tests it moved some heavy elements' by next to nothing, and Bi's in Bi₂Se₃ by over half.", "The remaining notes are on the crystal's structure and ground state.", "The gap in r²SCAN+rVV10 is typically 20 to 30% too narrow, by our tests."], "structure": {"cell": {"a": 6.701, "c": 8.474}, "sites": [["Cs", "2a", 0, 0, 0], ["Cs", "2c", 0, 0.5, 0.25], ["Ba", "2b", 0, 0, 0.5], ["Sn", "2d", 0, 0.5, 0.75], ["O", "8g", 0.1525, 0.2993, 0.6309]], "relaxed_in": "r²SCAN+rVV10", "starting_structure": "a calculated one from the Alexandria database"}, "values": {"sites": {"Cs1": {"Vzz_1e21_V_per_m2": 13.8, "asymmetry": 0.0, "isotope": "133Cs", "quadrupole_coupling_size_MHz": 1.14, "highest_NQR_line_MHz": 0.245}, "Cs2": {"Vzz_1e21_V_per_m2": 1.73, "asymmetry": 0.0, "isotope": "133Cs", "quadrupole_coupling_size_MHz": 0.143, "highest_NQR_line_MHz": 0.031}, "Ba": {"Vzz_1e21_V_per_m2": 17.1, "asymmetry": 0.0, "isotope": "137Ba", "quadrupole_coupling_size_MHz": 97.4, "highest_NQR_line_MHz": 48.7}, "Sn": {"Vzz_1e21_V_per_m2": 7.45, "asymmetry": 0.0}, "O": {"Vzz_1e21_V_per_m2": 8.23, "asymmetry": 0.42, "Vzz_axis": "towards a neighbouring Sn", "isotope": "17O", "quadrupole_coupling_size_MHz": 5.09, "highest_NQR_line_MHz": 1.48}}}, "ground_state": {"method": "r²SCAN+rVV10", "program": "dft", "energy_above_hull_meV_per_atom": 100, "magnetic_order": "none"}, "notes_on_the_results": {"notes": ["By Löwdin's projections, O's p orbital along the axis of Vzz holds 1.53 electrons, and the two across it 1.74 each on average. These counts move charge from anions to cations, so they compare only between sites with like neighbours, and to about 0.03 electron. In our tests such counts followed large changes of a gradient, but not always those of about 10%."]}, "run_times": {"this_property": ["r²SCAN+rVV10 single point with electric field gradients (8 atoms, 192 k-points): 34 s on 4 vCPUs (Intel Xeon).", "r²SCAN+rVV10 single point (8 atoms, 192 k-points): 37 s on 4 vCPUs (Intel Xeon).", "Together these used 4.7 vCPU-minutes."]}}